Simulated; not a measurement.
{"material": "amorphous Tm₀.₈Ta₀.₂O₁.₇ on monolayer MoS₂", "family": "amorphous insulators on monolayer channels", "design": {"channel": "MoS2", "host": "Tm", "guest": "Ta", "share": 0.2, "nitrogen": 0}, "what": "one periodic stack of amorphous Tm₀.₈Ta₀.₂O₁.₇ and monolayer MoS₂, with two interfaces", "formula": "Mo12Ta8Tm32H8O72S24", "method": "A stack is periodic, with one perfect trigonal prismatic sheet of 12 formula units between the two faces of a film of the insulator. The film was melted and quenched alone by the learned potential PET-MAD, with every mass set to 25 u, and four hydrogens on each face, which extra anions balance (two H₂O in an oxide). Restraints kept it within 21 Å, the anions apart, and each hydrogen on an anion near its face. That potential, with D3's dispersion, laid the sheet on the film and set the stack's height. Then r²SCAN+rVV10 relaxed its atoms for up to about eight steps at Γ, and r²SCAN at one other k-point lined up the sheet and the film's middle by the potentials at their atoms. The insulator's edges are medians over 6 cells of the glass alone, which PET-MAD quenched and r²SCAN relaxed. They are from PBE0 with 1/ε∞ of exact exchange, in one snapshot of PET-MAD's zero-point and 300 K vibrations. The sheet is cut from the 2H crystal, as r²SCAN+rVV10 relaxes that. Its edges are the free sheet's in HSE06, each moved as spin–orbit coupling moves r²SCAN's. The code is our DFT code, but for the crystal, the spin–orbit shifts and the glass's ε∞, which are VASP's.", "check_against_measurements": {"summary": "This method failed its check, against 20 barriers for holes by photoemission on MoS₂ and WS₂ of one or more layers. A change of insulator was 1.31 eV off (root mean square), where 0.5 was allowed and predicting no change gives 1.28. The values were 1.0 eV off, and the worst, one each of TiO₂ and ZnO, 2.5 eV. Three changes of channel on silica were 0.95 eV off, against 0.57. Six conduction edges by internal photoemission were from 0.4 eV too low to 1.4 eV too high. These figures are from before hydrogen was tethered to the anions in the melt. The channel's gap, which the barrier for electrons subtracts, is unchecked, as are the density, the permittivity and the bonds.", "properties": {}}, "known_limit": "Where our DFT code holds a lanthanide's 4f shell in the core, it uses pslibrary's PAW files with an added f projector. That projector was set by agreement with VASP, so a repeat in VASP isn't wholly independent.", "caveats": ["The barriers rest on the dipoles of the film's faces, which the potential and the assumed amount of hydrogen set, and the standard errors leave that out. The potential feels no long-range field, and nothing keeps a film unpolarised. So a stack's barriers are for the film's middle, between faces whose own can differ by 2 eV. An insulator that is grown on a sheet may meet it quite differently, and its screening of the sheet's gap isn't included.", "A stack has a gap if r²SCAN gives it over 0.3 eV at its one k-point. The others are averaged in, and the mean is unsound if they are the majority.", "The learned potential treated Tm as Lu. DFT has Tm with its 4f shell in the core, so the edges leave out any 4f levels.", "By our own rule, a cell is partly crystallised if its cations' strongest Bragg peak is over half a perfect crystal's. Glassy ones have 0.15 to 0.4 of it, and some lie between.", "The hybrid's gaps of these glasses can miss those of real films by about 2 eV either way. Silica's is 9.9 eV against a measured 8.9 (Afanas'ev and Stesmans, 2000).", "The quick quench leaves defects in some films, such as molecules of water, or silicon with under four anions."], "this_stack": {"electron_barrier_ev": 2.722, "hole_barrier_ev": 1.036, "r2scan_gap_at_one_k_point_ev": 2.067}, "mean_of_all_stacks": {"electron_barrier_ev": 3.018, "hole_barrier_ev": 0.741, "percent_with_a_gap": 100.0}, "partly_crystallised": false, "strongest_bragg_peak_of_the_cations": 0.295, "closest_pair_across_without_hydrogen": {"atoms": "S–O", "angstrom": 2.84}, "hydrogens_on_no_anion": 0, "oxygens_with_two_or_more_hydrogens": 0, "quench_ps": 14.7, "structure_from_learned_potential": {"lattice_angstrom": [[11.0, 0.0, 0.0], [-5.5, 9.526, 0.0], [0.0, 0.0, 24.422]], "sites_fractional": [["Mo", 0.1797, 0.6704, 0.0656], ["S", 0.8478, 0.339, 0.0005], ["S", 0.8488, 0.3365, 0.1256], ["Mo", 0.3453, 0.0034, 0.0658], ["S", 0.0129, 0.6717, 0.0022], ["S", 0.0125, 0.6705, 0.1296], ["Mo", 0.1797, 0.1718, 0.0654], ["S", 0.8457, 0.8375, 0.0021], ["S", 0.8462, 0.8392, 0.1296], ["Mo", 0.3466, 0.5046, 0.0654], ["S", 0.0136, 0.1696, 0.001], ["S", 0.0132, 0.172, 0.1285], ["Mo", 0.5132, 0.8373, 0.0657], ["S", 0.1819, 0.5061, 0.0011], ["S", 0.1793, 0.5032, 0.1286], ["Mo", 0.5134, 0.3397, 0.0655], ["S", 0.1793, 0.0049, 0.0024], ["S", 0.1801, 0.0068, 0.1295], ["Mo", 0.6798, 0.6719, 0.066], ["S", 0.3463, 0.3382, 0.0017], ["S", 0.3465, 0.3383, 0.1292], ["Mo", 0.8465, 0.0043, 0.0652], ["S", 0.5137, 0.6714, 0.0022], ["S", 0.5126, 0.671, 0.1294], ["Mo", 0.6813, 0.1694, 0.0636], ["S", 0.3464, 0.8375, 0.0022], ["S", 0.3462, 0.8375, 0.1296], ["Mo", 0.8463, 0.5052, 0.065], ["S", 0.512, 0.1715, 0.0027], ["S", 0.5174, 0.1721, 0.1271], ["Mo", 0.0125, 0.8384, 0.0661], ["S", 0.6797, 0.5061, 0.0019], ["S", 0.6801, 0.505, 0.1294], ["Mo", 0.0158, 0.3376, 0.0638], ["S", 0.6793, 0.0016, 0.0009], ["S", 0.6804, 0.0054, 0.1287], ["O", 0.7348, 0.1455, 0.331], ["O", 0.8168, 0.4678, 0.5557], ["O", 0.6546, 0.7061, 0.3983], ["Tm", 0.3588, 0.6867, 0.4591], ["O", 0.5541, 0.26, 0.5382], ["O", 0.9379, 0.4553, 0.7229], ["Tm", 0.7417, 0.6963, 0.4789], ["O", 0.2262, 0.7753, 0.4731], ["O", 0.0924, 0.7587, 0.5851], ["O", 0.3541, 0.325, 0.4043], ["O", 0.491, 0.1258, 0.7621], ["O", 0.7531, 0.9244, 0.3406], ["O", 0.0369, 0.2073, 0.5836], ["Tm", 0.9104, 0.7766, 0.6093], ["Tm", 0.8432, 0.0729, 0.6372], ["O", 0.3364, 0.2959, 0.7801], ["O", 0.8254, 0.6347, 0.3795], ["O", 0.3885, 0.6461, 0.599], ["Tm", 0.8232, 0.5527, 0.2917], ["O", 0.494, 0.9061, 0.5568], ["Tm", 0.2507, 0.4045, 0.3281], ["O", 0.1333, 0.4524, 0.7905], ["Tm", 0.3956, 0.9815, 0.4112], ["O", 0.2092, 0.18, 0.3049], ["Tm", 0.2415, 0.7218, 0.6325], ["O", 0.257, 0.5978, 0.7015], ["O", 0.8153, 0.7429, 0.284], ["Tm", 0.6102, 0.2141, 0.2879], ["Ta", 0.5933, 0.1065, 0.8209], ["O", 0.6528, 0.8548, 0.6464], ["Ta", 0.0326, 0.8159, 0.837], ["O", 0.8905, 0.8222, 0.8745], ["Tm", 0.1492, 0.1277, 0.396], ["Tm", 0.1654, 0.91, 0.5157], ["O", 0.4854, 0.0821, 0.8838], ["Ta", 0.9448, 0.0821, 0.5123], ["Tm", 0.0712, 0.3741, 0.4378], ["Tm", 0.0426, 0.6912, 0.401], ["Tm", 0.7302, 0.0508, 0.411], ["O", 0.2779, 0.0654, 0.4529], ["O", 0.3562, 0.3442, 0.5692], ["O", 0.0821, 0.2463, 0.7056], ["Tm", 0.841, 0.5877, 0.7392], ["O", 0.1305, 0.2116, 0.4792], ["Tm", 0.2123, 0.7253, 0.2851], ["O", 0.9571, 0.7303, 0.4849], ["Tm", 0.3891, 0.2748, 0.4895], ["O", 0.4344, 0.4242, 0.6834], ["O", 0.8013, 0.5755, 0.6539], ["O", 0.165, 0.9728, 0.7963], ["O", 0.4452, 0.818, 0.2709], ["O", 0.1154, 0.7396, 0.7024], ["O", 0.1601, 0.8395, 0.8937], ["Tm", 0.186, 0.1278, 0.6128], ["O", 0.7781, 0.3753, 0.2403], ["Ta", 0.4803, 0.3006, 0.7173], ["O", 0.0751, 0.5067, 0.6047], ["O", 0.6083, 0.1501, 0.4328], ["O", 0.1895, 0.5114, 0.5054], ["O", 0.2514, 0.8032, 0.3636], ["Tm", 0.29, 0.9449, 0.7315], ["O", 0.2798, 0.1229, 0.6946], ["O", 0.9991, 0.6396, 0.8076], ["O", 0.5444, 0.7092, 0.501], ["O", 0.9842, 0.9666, 0.6586], ["O", 0.0133, 0.5967, 0.3199], ["O", 0.1812, 0.8893, 0.2534], ["O", 0.4676, 0.5476, 0.3194], ["O", 0.9493, 0.4805, 0.4459], ["O", 0.6127, 0.9502, 0.8122], ["Tm", 0.5615, 0.4792, 0.3799], ["O", 0.6463, 0.3864, 0.3302], ["Tm", 0.8648, 0.4081, 0.635], ["O", 0.9361, 0.0761, 0.7981], ["O", 0.0562, 0.2487, 0.3717], ["O", 0.9, 0.8049, 0.7677], ["Tm", 0.5672, 0.8899, 0.718], ["O", 0.5141, 0.8684, 0.4096], ["Tm", 0.5311, 0.7585, 0.3391], ["O", 0.0347, 0.9069, 0.37], ["Tm", 0.061, 0.0471, 0.7394], ["O", 0.6147, 0.4631, 0.4678], ["O", 0.6016, 0.7323, 0.7604], ["O", 0.7695, 0.2522, 0.8239], ["Ta", 0.8396, 0.8121, 0.3535], ["O", 0.2941, 0.7843, 0.7837], ["O", 0.3046, 0.049, 0.5771], ["Ta", 0.1418, 0.6165, 0.758], ["O", 0.2615, 0.5426, 0.395], ["O", 0.0264, 0.9739, 0.5499], ["Tm", 0.6074, 0.4494, 0.5901], ["O", 0.4063, 0.0837, 0.3349], ["Tm", 0.5214, 0.0974, 0.5971], ["O", 0.7043, 0.6775, 0.5694], ["O", 0.6337, 0.427, 0.7581], ["O", 0.7519, 0.1946, 0.6119], ["O", 0.5716, 0.2845, 0.6538], ["O", 0.7576, 0.0851, 0.7168], ["Tm", 0.2149, 0.4308, 0.5771], ["O", 0.1869, 0.5084, 0.2687], ["Tm", 0.9237, 0.2541, 0.765], ["O", 0.4336, 0.1769, 0.234], ["Tm", 0.2663, 0.4207, 0.7333], ["O", 0.8697, 0.9545, 0.451], ["Ta", 0.5696, 0.7918, 0.5725], ["O", 0.7748, 0.9656, 0.5554], ["Tm", 0.0298, 0.588, 0.5247], ["Ta", 0.2858, 0.0723, 0.2785], ["Tm", 0.7265, 0.3372, 0.4793], ["O", 0.8732, 0.1985, 0.4786], ["Tm", 0.7777, 0.8744, 0.8161], ["O", 0.4157, 0.9196, 0.6696], ["H", 0.7791, 0.1021, 0.311], ["H", 0.4735, 0.8109, 0.2343], ["H", 0.0864, 0.4536, 0.2637], ["H", 0.8151, 0.3668, 0.2055], ["H", 0.261, 0.8851, 0.8935], ["H", 0.4999, 0.1196, 0.9212], ["H", 0.611, 0.668, 0.7364], ["H", 0.3525, 0.2881, 0.8182]]}, "structure_after_r2scan": {"lattice_angstrom": [[11.0, 0.0, 0.0], [-5.5, 9.526, 0.0], [0.0, 0.0, 24.422]], "sites_fractional": [["Mo", 0.2513, 0.6944, 0.0688], ["S", 0.9197, 0.363, 0.004], ["S", 0.9205, 0.3606, 0.131], ["Mo", 0.4181, 0.0287, 0.0687], ["S", 0.0842, 0.6939, 0.0053], ["S", 0.0844, 0.694, 0.1332], ["Mo", 0.2523, 0.1957, 0.0684], ["S", 0.9196, 0.8617, 0.0046], ["S", 0.9189, 0.8627, 0.133], ["Mo", 0.4191, 0.5292, 0.0683], ["S", 0.0858, 0.1948, 0.0041], ["S", 0.0855, 0.1956, 0.1322], ["Mo", 0.585, 0.862, 0.0684], ["S", 0.253, 0.5297, 0.0041], ["S", 0.2525, 0.5281, 0.1323], ["Mo", 0.5854, 0.3626, 0.069], ["S", 0.2509, 0.0279, 0.0048], ["S", 0.251, 0.0289, 0.132], ["Mo", 0.7526, 0.6964, 0.0687], ["S", 0.4191, 0.3623, 0.0046], ["S", 0.4186, 0.3626, 0.1327], ["Mo", 0.919, 0.0283, 0.0683], ["S", 0.586, 0.6961, 0.0044], ["S", 0.5852, 0.6959, 0.1326], ["Mo", 0.7527, 0.1948, 0.0674], ["S", 0.4174, 0.8614, 0.0047], ["S", 0.4181, 0.8621, 0.1326], ["Mo", 0.9182, 0.5282, 0.0688], ["S", 0.5849, 0.1963, 0.0049], ["S", 0.5872, 0.1948, 0.1314], ["Mo", 0.0846, 0.8612, 0.0689], ["S", 0.752, 0.5293, 0.0049], ["S", 0.7519, 0.5298, 0.1329], ["Mo", 0.0869, 0.3623, 0.0678], ["S", 0.7518, 0.0272, 0.0039], ["S", 0.7521, 0.029, 0.1321], ["O", 0.7512, 0.1502, 0.3315], ["O", 0.8089, 0.4597, 0.5523], ["O", 0.6387, 0.6923, 0.3975], ["Tm", 0.3482, 0.6815, 0.4606], ["O", 0.5476, 0.2461, 0.5337], ["O", 0.899, 0.4512, 0.7242], ["Tm", 0.7338, 0.6997, 0.4772], ["O", 0.2137, 0.7689, 0.4732], ["O", 0.0767, 0.7559, 0.5837], ["O", 0.3432, 0.3098, 0.4024], ["O", 0.4527, 0.1322, 0.7632], ["O", 0.7242, 0.9038, 0.3387], ["O", 0.0275, 0.2085, 0.5823], ["Tm", 0.8968, 0.7784, 0.6104], ["Tm", 0.8297, 0.0765, 0.6397], ["O", 0.2785, 0.2727, 0.7771], ["O", 0.8047, 0.6189, 0.372], ["O", 0.377, 0.6532, 0.6018], ["Tm", 0.8034, 0.5383, 0.2855], ["O", 0.4819, 0.9094, 0.558], ["Tm", 0.2476, 0.3913, 0.3243], ["O", 0.0861, 0.444, 0.793], ["Tm", 0.3794, 0.9697, 0.4086], ["O", 0.2041, 0.1693, 0.3011], ["Tm", 0.2198, 0.7181, 0.6343], ["O", 0.2258, 0.599, 0.707], ["O", 0.8012, 0.7329, 0.2763], ["Tm", 0.6057, 0.1952, 0.2899], ["Ta", 0.5504, 0.1027, 0.8209], ["O", 0.6418, 0.8518, 0.647], ["Ta", 0.9859, 0.8081, 0.8359], ["O", 0.8435, 0.8139, 0.8739], ["Tm", 0.1353, 0.1154, 0.3931], ["Tm", 0.1453, 0.9031, 0.5126], ["O", 0.4507, 0.0805, 0.8867], ["Ta", 0.9298, 0.0808, 0.5125], ["Tm", 0.0657, 0.3672, 0.4353], ["Tm", 0.0206, 0.6793, 0.397], ["Tm", 0.7152, 0.0361, 0.409], ["O", 0.2584, 0.0508, 0.4483], ["O", 0.3533, 0.3489, 0.5627], ["O", 0.0311, 0.2389, 0.7062], ["Tm", 0.7973, 0.5815, 0.7362], ["O", 0.1118, 0.1989, 0.4757], ["Tm", 0.1988, 0.717, 0.2826], ["O", 0.9447, 0.7232, 0.4797], ["Tm", 0.3769, 0.2581, 0.4882], ["O", 0.3534, 0.3886, 0.6774], ["O", 0.7797, 0.5674, 0.6498], ["O", 0.1256, 0.9656, 0.797], ["O", 0.4329, 0.8051, 0.272], ["O", 0.0821, 0.7348, 0.7019], ["O", 0.1084, 0.8337, 0.8957], ["Tm", 0.1689, 0.1258, 0.6106], ["O", 0.7652, 0.3539, 0.2367], ["Ta", 0.4321, 0.2912, 0.7114], ["O", 0.0672, 0.5059, 0.6044], ["O", 0.5955, 0.1431, 0.4256], ["O", 0.1789, 0.5035, 0.5047], ["O", 0.2322, 0.7893, 0.3618], ["Tm", 0.2563, 0.936, 0.7346], ["O", 0.2434, 0.1047, 0.6929], ["O", 0.9476, 0.6306, 0.8071], ["O", 0.5353, 0.7125, 0.5024], ["O", 0.964, 0.9693, 0.6581], ["O", 0.9962, 0.5876, 0.314], ["O", 0.1754, 0.8838, 0.2474], ["O", 0.4651, 0.5304, 0.3158], ["O", 0.9435, 0.4756, 0.4426], ["O", 0.5682, 0.9461, 0.8093], ["Tm", 0.5537, 0.4646, 0.3802], ["O", 0.6331, 0.3704, 0.3268], ["Tm", 0.8565, 0.4127, 0.6338], ["O", 0.9043, 0.0759, 0.8014], ["O", 0.0545, 0.2469, 0.368], ["O", 0.8622, 0.8055, 0.7669], ["Tm", 0.5401, 0.8767, 0.7151], ["O", 0.4991, 0.8603, 0.4106], ["Tm", 0.4974, 0.7282, 0.3429], ["O", 0.0073, 0.8941, 0.3667], ["Tm", 0.03, 0.047, 0.7404], ["O", 0.6045, 0.4591, 0.4715], ["O", 0.5594, 0.7181, 0.7643], ["O", 0.7258, 0.2484, 0.8244], ["Ta", 0.8157, 0.7956, 0.3466], ["O", 0.2377, 0.7741, 0.7917], ["O", 0.2907, 0.0579, 0.5697], ["Ta", 0.0966, 0.6088, 0.7602], ["O", 0.2763, 0.5451, 0.3918], ["O", 0.0057, 0.9665, 0.5496], ["Tm", 0.6049, 0.4496, 0.5782], ["O", 0.3952, 0.0651, 0.3297], ["Tm", 0.502, 0.0968, 0.598], ["O", 0.699, 0.6813, 0.5669], ["O", 0.5812, 0.4377, 0.7498], ["O", 0.7315, 0.1969, 0.617], ["O", 0.5286, 0.283, 0.6494], ["O", 0.727, 0.0714, 0.7182], ["Tm", 0.2165, 0.4354, 0.5783], ["O", 0.1722, 0.4982, 0.2696], ["Tm", 0.8808, 0.2452, 0.7675], ["O", 0.4378, 0.1684, 0.2298], ["Tm", 0.2178, 0.4108, 0.7357], ["O", 0.8462, 0.9468, 0.4536], ["Ta", 0.5603, 0.7974, 0.5727], ["O", 0.7596, 0.973, 0.5572], ["Tm", 0.0225, 0.5839, 0.5221], ["Ta", 0.2837, 0.0664, 0.2724], ["Tm", 0.7222, 0.3209, 0.4764], ["O", 0.8594, 0.1982, 0.4764], ["Tm", 0.7384, 0.8738, 0.8162], ["O", 0.3886, 0.916, 0.6728], ["H", 0.8, 0.1117, 0.3115], ["H", 0.469, 0.8026, 0.2363], ["H", 0.0721, 0.4524, 0.2772], ["H", 0.8304, 0.3461, 0.2128], ["H", 0.209, 0.8744, 0.8934], ["H", 0.4786, 0.1227, 0.9228], ["H", 0.5619, 0.6384, 0.749], ["H", 0.2891, 0.2443, 0.8132]]}, "definitions": "The barrier for holes is the channel's valence edge less the insulator's, and that for electrons is the insulator's conduction edge less the channel's. By our own rule, the glass's valence edge passes over one filled level for every 20 anions, which in oxides usually puts it 0.2 to 0.7 eV under the highest, and with nitrogen can put it further. Its conduction edge passes over up to as many empty levels that are spread over fewer than ten atoms.", "run_times": ["r²SCAN and HSE06 on the channel in our DFT code, 2 runs (3 to 12 atoms): 8 to 30 s each on 16 vCPUs (AMD EPYC, Intel Xeon).", "melt, quench and vibrations of the glass with PET-MAD, 6 runs (97 atoms): 732 to 1,465 s each on 4 vCPUs (AMD EPYC, Intel Xeon).", "r²SCAN relaxation of the glass in our DFT code, 6 runs (97 atoms): 130 to 481 s each on 16 vCPUs (AMD EPYC, Intel Xeon).", "levels of the glass in our DFT code, once with HSE06 and twice with dielectric-dependent PBE0, 6 runs (97 atoms): 181 to 296 s each on 16 vCPUs (AMD EPYC).", "melt and quench of the film with PET-MAD, 16 runs (120 atoms): 711 to 1,988 s each on 4 vCPUs (AMD EPYC, Intel Xeon).", "relaxation of the sheet on the film with PET-MAD and D3, 16 runs (156 atoms): 234 to 1,237 s each on 4 vCPUs (AMD EPYC, Intel Xeon).", "r²SCAN+rVV10 relaxation of the stack in our DFT code, 16 runs (156 atoms): 74 to 177 s each on 16 vCPUs (AMD EPYC, Intel Xeon)."]}